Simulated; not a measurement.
{"formula": "USbS4", "space_group": "C2/m", "property": "refractive index and optical absorption", "method": {"name": "r²SCAN+rVV10 by independent particles, moved to HSE06's gap, without excitons, local fields, phonons or spin–orbit coupling", "program": "dft", "known_error": "We have no test on magnets, and in our tests on 54 other crystals with direct gaps over 1.2 eV, it missed the refractive index measured below the gap by 3% on average."}, "notes": ["Spin–orbit coupling, which is left out, splits a partly filled f shell, and may change the gap and this spectrum markedly.", "The onsets share the error of HSE06's gap. We have no test on such magnets, and in our tests on four magnetic dioxides of actinides HSE06 missed the measured gap by 0.3 eV on average.", "The remaining notes are on the crystal's structure and ground state.", "A partly filled 5f shell has several states in r²SCAN, and a calculation can end in one that is up to 0.1 eV per atom above the lowest, with another gap and another ranking of the magnetic orders.", "The ground state's moments on uranium are the spins alone, without the orbital moments that spin–orbit coupling brings. The real moments on uranium, and their order, may be quite different, or they may vanish.", "r²SCAN puts the filled 5f levels of uranium too high and the empty ones too low, so the real gap may be much wider than r²SCAN's.", "With spin–orbit coupling a gap in r²SCAN+rVV10 is usually too narrow, so it needn't be nearer the real one than the gap without.", "r²SCAN+rVV10 can choose the wrong magnetic order, or give one to a crystal that really has none."], "caution": "Some of these results are doubtful; see the notes after them.", "structure": {"cell": {"a": 13.374, "b": 3.976, "c": 6.849, "beta": 120.68}, "sites": [["U", "2a", 0, 0, 0], ["Sb", "2d", 0, 0.5, 0.5], ["S", "4i", 0.1214, 0, 0.8045], ["S", "4i", 0.3786, 0, 0.7211]], "relaxed_in": "r²SCAN+rVV10", "starting_structure": "a calculated one from the Alexandria database"}, "values": {"refractive_index_at_long_wavelengths": 2.94, "electronic_permittivity": 8.63, "refractive_index_at_589_nm": 3.36, "refractive_index_at_589_nm_by_polarisation": {"perpendicular to the bc plane": 2.74, "along b": 3.47, "along c": 3.78}, "birefringence_at_long_wavelengths": 0.7, "birefringence_at_589_nm": 1.047, "abbe_number": null, "onset_of_direct_absorption_at_1_per_μm_eV": 1.78, "onset_above_band_gap_eV": 0.27, "onset_of_direct_absorption_at_10_per_μm_eV": 2.47, "direct_absorption_at_589_nm_per_μm": 2.4, "efficiency_of_an_ideal_solar_cell_0.5_μm_thick_by_direct_absorption_percent": 22.8}, "ground_state": {"method": "r²SCAN+rVV10", "program": "dft", "energy_above_hull_meV_per_atom": 74, "magnetic_order": "antiferromagnetic"}, "notes_on_the_results": {"notes": ["Every transition is moved up by 0.70 eV, which makes the least direct gap 1.62 eV, as in HSE06. The band gap in HSE06 is 1.51 eV, and without phonons nothing is absorbed between the two.", "The transition across r²SCAN+rVV10's least direct gap is forbidden or nearly so: its Kane energy 2|p|²/m is under 0.01 eV. The first transition at that point whose mean Kane energy is 1 eV or more lies 1.33 eV higher.", "Some polarisation reaches 1 per μm at 1.73 eV, and at 2.23 eV all of them do, a spread of 0.51 eV. The first polarisation lies nearly perpendicular to the ac plane and the last perpendicular to the bc plane, 89° apart.", "Up to 9 eV, the mean ε₂, smoothed by 0.1 eV, has peaks of 14 at 4.1 eV and 12 at 5.1 eV.", "Light of 589 nm lies above the direct gap, so the index there is the real part of a complex one, which we haven't tested and which can change fast with the wavelength. The mean index rises by 0.3010 from 656 to 486 nm, for an Abbe number of 7.8, which doesn't count, since the crystal absorbs at or near those wavelengths.", "Sunlight (AM1.5G) offers 28.5 mA/cm² above the band gap of 1.51 eV, of which a film 500 nm thick on a mirror, with no reflection at its front, absorbs 20.5 by direct transitions. With only the radiative loss of a perfect absorber with that gap, a film's efficiency would be 22.8%.", "In a magnet one shift for all transitions is crude, and those within an ion's own shell, which colour many such crystals, are missing. Local fields would lower the index and the absorption most for light polarised perpendicular to its layers. In our tests on four layered semiconductors, that index less the one within the layers was 0.2 to 0.6 too high, so a large birefringence may be half the real one, and a small one many times too small or of the wrong sign. With uranium, spin–orbit coupling could lower the edge by anything from almost nothing to about 1.2 eV, and no value from this spectrum is corrected for that. If p, d or f levels of uranium and Sb form a band edge, spin–orbit coupling mixes them, which can brighten a weak or forbidden transition, though not one that parity forbids, and can shrink the spread between polarisations. r²SCAN+rVV10 misplaces the f levels of uranium, so the transitions from or to them are unreliable."]}, "run_times": {"this_property": ["HSE06 single point with band energies, 2 runs (12 atoms, 3×3×3 k-mesh, bands at 10 k-points, spin-polarised): 6.5 to 12 min each on 16 vCPUs.", "PBEsol+U single point, 2 runs (12 atoms, 12 k-points, spin-polarised): 11 to 32 s each on 4 vCPUs (AMD EPYC).", "PBEsol+U search for the lowest filling of the orbitals (12 atoms, 12 k-points, spin-polarised, light settings): 16 s on 4 vCPUs (AMD EPYC).", "r²SCAN+rVV10 single point with independent-particle optics, 2 runs (12 atoms, 150 k-points, spin-polarised): 2.0 min (1 k-point for the optics, 43 empty bands) and 13 min (81 empty bands, k·p interpolation between the k-points) on 16 vCPUs.", "Together these used 9.2 vCPU-hours."]}}